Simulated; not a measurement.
{"formula": "CsHgN", "space_group": "C2/m", "property": "relaxed structure and formation energy", "method": {"name": "r²SCAN+rVV10", "program": "dft"}, "notes": ["The states at the Fermi level are averaged over about 0.1 eV.", "The formation energy is relative to bcc Cs, solid Hg and N₂ molecules.", "Our list of phases has no other structure of this formula, so none was compared."], "caution": "Some of these results are doubtful; see the notes after them.", "values": {"formation_energy_eV_per_atom": -0.235, "energy_above_hull_meV_per_atom": 54, "cohesive_energy_eV_per_atom": 2.34, "band_gap_eV": 0.0, "states_at_fermi_level_per_eV_per_atom": 0.58, "unenhanced_sommerfeld_coefficient_mJ_per_K2_per_mol_of_atoms": 1.36, "density_g_per_cm3": 5.86, "volume_Å3_per_atom": 32.8, "magnetic_order": "antiferromagnetic", "kind_of_order_is_decided_in_this_method": true, "net_moment_μB_per_formula_unit": 0.0, "formation_energy_with_spin_orbit_eV_per_atom": -0.244, "band_gap_with_spin_orbit_eV": 0.0, "states_at_fermi_level_with_spin_orbit_per_eV_per_atom": 0.65, "dimensions_of_bonding": 3, "is_polar": false, "nearest_neighbours_Å": {"N–N": 1.16, "Hg–Hg": 2.92, "Cs–N": 3.15}, "neighbours": {"Cs": "5 N (1 at 3.15, 2 at 3.38 and 2 at 3.41 Å) and 6 Hg (1 at 3.86, 1 at 3.87 and 4 at 3.92 Å)", "Hg": "3 Hg (2 at 2.92 and 1 at 2.93 Å) and 6 Cs (1 at 3.86, 1 at 3.87 and 4 at 3.92 Å)", "N": "1 N at 1.16 Å and 5 Cs (1 at 3.15, 2 at 3.38 and 2 at 3.41 Å)"}, "lowest_mixture_of_other_formulas": [{"formula": "CsHg2", "space_group": "Imma", "share_of_atoms": 0.5, "formation_energy_eV_per_atom": -0.282, "structure_is_from": "the Materials Project"}, {"formula": "CsN2", "space_group": "Immm", "share_of_atoms": 0.5, "formation_energy_eV_per_atom": -0.296, "structure_is_from": "our own calculations"}], "energy_above_that_mixture_meV_per_atom": 54}, "structure": {"cell": {"a": 8.683, "b": 5.112, "c": 9.137, "beta": 103.92}, "sites": [["Cs", "4i", 0.0743, 0, 0.2916], ["Hg", "4i", 0.3314, 0, 1.0002], ["N", "4i", 0.4337, 0, 0.4689]], "relaxed_in": "r²SCAN+rVV10", "before_relaxation": {"source": "a calculated one from the Alexandria database", "space_group": "C2/m", "cell": {"a": 9.125, "b": 5.377, "c": 9.825, "beta": 105.74}, "sites": [["Cs", "4i", 0.0826, 0, 0.2705], ["Hg", "4i", 0.3311, 0, 0.9996], ["N", "4i", 0.4358, 0, 0.4707]]}}, "notes_on_the_results": {"notes": ["DFT reaches this structure both by itself and after a learned potential has taken the relaxation's first steps. No distortion of lower symmetry was looked for, except any that an order of spins or orbitals brings, so the crystal may be unstable against one.", "The values with spin–orbit coupling rest on a further run, with no atom moved and the spins started along c. All the others leave it out. The coupling's change in the states at the Fermi level is only rough, above all near a band's edge, since its tetrahedra aren't corrected for the bands' curvature.", "The hull is built from a list of measured and predicted phases of these elements, in the same method. Most of those were relaxed by a learned potential and then loosely by DFT, which in a few left the potential's cell as it was. Unlike the crystal, the competing phases and elements weren't searched for opposed orders of spins that no one atom holds, which could lower some of them.", "Each spin is spread over several atoms or lies between them. The spin density's absolute value adds up to 0.37 μB per formula unit, and the moments within atomic spheres, without their signs, to 0.10. The state that counts as parallel spins has a net moment of 0.37 μB per formula unit. DFT often gives a metal weak moments that the real one lacks, so this one's may not be real.", "In its magnetic order, a distortion strains the crystal by up to 0.8% and shifts atoms by up to 0.01 Å, which is averaged out in the structure that is given.", "Another opposed order of its spins, which wasn't relaxed, may lie as low, and would have somewhat different moments and bands."], "on_the_method": {"known_error": "On compounds with a large volume per atom in our tests, it missed measured formation enthalpies by 0.06 eV per atom and volumes by 1.7% on average. Its competing phases and elements may have used any of our builds. Put on one zero, their energies agreed within 0.13 meV per atom in nine of ten, but about one magnetic run in fifty ended in another state."}}, "run_times": {"relaxation_and_ground_state": ["The learned potential PET-MAD, first guess at the structure, which DFT may not use (6 atoms): 9 s on 4 vCPUs (AMD EPYC).", "r²SCAN+rVV10 single point, 3 runs (6 atoms): from 15 s (192 k-points, light settings) to 22 s (42 k-points, spin-polarised) on 4 vCPUs (Intel Xeon), summing to 58 s.", "r²SCAN+rVV10 single point, 10 runs: from 5 s to 18 s (both of those: 12 atoms, 96 k-points, spin-polarised, light settings) on 16 vCPUs, summing to 1.7 min.", "r²SCAN+rVV10 relaxation, 5 runs (6 atoms): from 10 s (64 k-points, spin-polarised, 6 steps) to 18 s (192 k-points, 7 steps) on 16 vCPUs (Intel Xeon), summing to 74 s.", "r²SCAN+rVV10 single point, 19 runs (spin-polarised): from 8 s (6 atoms, 72 k-points, light settings) to 2.3 min (12 atoms, 240 k-points) on 4 vCPUs (Intel Xeon), summing to 11 min.", "r²SCAN+rVV10 single point, 7 runs (12 atoms, spin-polarised): from 26 s to 4.2 min (both of those: 250 k-points) on 16 vCPUs (Intel Xeon), summing to 13 min.", "r²SCAN+rVV10 relaxation (12 atoms, 96 k-points, spin-polarised, 5 steps): 61 s on 16 vCPUs (Intel Xeon).", "r²SCAN+rVV10 single point with band energies (12 atoms, 250 k-points, bands at 343 k-points, spin-polarised): 93 s on 16 vCPUs (Intel Xeon).", "r²SCAN+rVV10 single point with density of states (12 atoms, 48 k-points, 384-point k-mesh for the density of states, spin-polarised): 48 s on 16 vCPUs (Intel Xeon).", "r²SCAN+rVV10+SOC single point with density of states (12 atoms, 48 k-points, 384-point k-mesh for the density of states): 16 min on 16 vCPUs (Intel Xeon).", "Together these used 10 vCPU-hours."]}}